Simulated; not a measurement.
{"formula": "Tl2Pt(CN)4", "space_group": "P2_1/c", "property": "band gap under pressure", "method": {"name": "r²SCAN, from cells of slightly less and more volume with the shape and atoms relaxed, at 0 K", "program": "dft", "known_error": "In our tests of r²SCAN on nine mostly stiff crystals without moments, the gap's dE/d ln V was on average 1.0 eV from the measured one and its dE/dP 7 meV per GPa, though a soft crystal's error per GPa can be many times that."}, "notes": ["The slopes leave out spin–orbit coupling, which can change them.", "The remaining notes are on the crystal's structure and ground state.", "The gap in r²SCAN is typically 20 to 30% too narrow, by our tests.", "With spin–orbit coupling a gap in r²SCAN is usually too narrow, so it needn't be nearer the real one than the gap without."], "values": {"gap_slope_with_pressure_meV_per_GPa": -236, "gap_slope_with_log_volume_eV": 4.24, "least_direct_gap_slope_with_log_volume_eV": 3.65, "hydrostatic_bulk_modulus_GPa": 17.9}, "structure": {"cell": {"a": 6.394, "b": 7.329, "c": 9.937, "beta": 112.23}, "sites": [["Tl", "4e", 0.3088, 0.1482, 0.5801], ["Pt", "2a", 0, 0, 0], ["C", "4e", 0.005, 0.4997, 0.7009], ["C", "4e", 0.2674, 0.663, 0.5636], ["N", "4e", 0.0084, 0.0005, 0.3187], ["N", "4e", 0.4238, 0.7405, 0.1029]], "relaxed_in": "r²SCAN", "starting_structure": "a measured one from the Crystallography Open Database"}, "ground_state": {"method": "r²SCAN", "program": "dft", "energy_above_hull_meV_per_atom": 175, "band_gap_eV": 2.79, "band_gap_with_spin_orbit_eV": 2.57, "magnetic_order": "none"}, "notes_on_the_results": {"notes": ["With 2% less and more volume (steps of 0.02 in ln V), and the shape and atoms relaxed, the pressure changes by +0.38 and −0.34 GPa, which is a bulk modulus of 17.9 GPa. Each 1% of volume changes a by 0.48%, b by 0.37% and c by 0.08%, and the angles too.", "The r²SCAN gap changes by −86 meV when squeezed and by +84 meV when stretched, so dE/d ln V is 4.24 eV and dE/dP is −236.2 meV per GPa.", "The least direct gap changes by −74 meV when squeezed and by +72 meV when stretched, so its dE/d ln V is 3.65 eV and its dE/dP is −203.6 meV per GPa."]}, "run_times": {"this_property": ["r²SCAN relaxation in a fixed cell, 9 runs (22 atoms, 90 k-points): from 13 s (1 step) to 32 s (4 steps) on 16 vCPUs (AMD EPYC), summing to 3.0 min.", "r²SCAN single point with band energies, 3 runs (22 atoms, 24 k-points, bands at 59 k-points): 10 to 15 s each on 16 vCPUs (AMD EPYC), summing to 38 s.", "Together these used 58 vCPU-minutes."]}}